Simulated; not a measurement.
{"formula": "CeNiC2", "space_group": "Amm2", "property": "relaxed structure and ground state", "method": {"name": "BEEF-vdW", "program": "VASP 6.6.1", "in_general": "The crystal is relaxed with density functional theory in VASP, a plane-wave PAW code, using BEEF-vdW, a nonlocal van der Waals functional that was trained on molecules, solids and surfaces, with spin. DFT starts from a learned potential's guess (PET-MAD or PET-OMat) where that lies near the starting structure, and from the starting structure too where the guess goes far. A few collinear magnetic orders are tried wherever a moment survives, and the relaxation keeps the starting symmetry unless such an order lowers it. All this is at 0 K, for perfectly ordered crystals, without zero-point energy, spin–orbit coupling or a Hubbard U. VASP gives the energies, forces and stresses, and our own optimiser moves the atoms and the cell, with the stress corrected for the finite cutoff."}, "notes": ["Ce's 4f electrons are in the valence. Functionals often place such levels poorly, and we haven't tested BEEF-vdW on them."], "structure": {"cell": {"a": 3.868, "b": 4.561, "c": 6.125}, "sites": [["Ce", "2a", 0, 0, 0], ["Ni", "2b", 0.5, 0, 0.3913], ["C", "4e", 0.5, 0.1506, 0.702]], "relaxed_in": "BEEF-vdW", "starting_structure": "a calculated one from the Materials Project", "before_relaxation": {"space_group": "Amm2", "cell": {"a": 3.863, "b": 4.509, "c": 6.059}, "sites": [["Ce", "2a", 0, 0, 0], ["Ni", "2b", 0.5, 0, 0.3945], ["C", "4e", 0.5, 0.1526, 0.7037]]}}, "values": {"volume_Å3_per_atom": 13.51, "density_g_per_cm3": 6.85, "formation_energy_eV_per_atom": -0.234, "band_gap_eV": 0.0, "magnetic_order": "antiferromagnetic", "net_spin_moment_μB_per_formula_unit": 0.0, "largest_atomic_spin_moment_μB": 0.78}, "notes_on_the_results": {"notes": ["Relaxed CeNiC₂: space group Amm2, 4 atoms in the primitive cell, 13.51 Å³ per atom, 6.85 g/cm³", "Neighbours: Ce has 8 C (4 at 2.75 and 4 at 2.79 Å) and 6 Ni (4 at 3.06 and 2 at 3.08 Å). Ni has 4 C (2 at 1.97 and 2 at 2.02 Å) and 6 Ce (4 at 3.06 and 2 at 3.08 Å). C has 1 C at 1.37 Å, 2 Ni at 1.97 and 2.02 Å and 4 Ce (2 at 2.75 and 2 at 2.79 Å). The shortest Ce–Ce distance is 3.82 Å and Ni–Ni 3.82 Å.", "Formation energy: −0.234 eV per atom, from fcc Ce (space group Fm-3m), ferromagnetic fcc Ni (space group Fm-3m) and graphite (space group P6_3/mmc).", "Magnetism: antiferromagnetic, with no net moment. Spins are opposed in all of the Ce–Ce pairs at 3.82 Å and in all at 3.87 Å. The spins form alternating (102) layers, 2.4 Å apart. The moments within atomic spheres, whose radii are about 0.4 of each atom's shortest bond and so grow with it, are Ce ±0.78 μB.", "This is the lowest state found from ten collinear starts. On the structure relaxed from parallel spins, rougher runs with fewer k-points give the states these energies in meV per Ce, by the share of Ce–Ce pairs that are opposed: this order (all at 3.82 Å, all at 3.86 Å and none at 6.13 Å), −16.2; none at 3.82 Å, all at 3.86 Å and none at 6.13 Å, −14.1; half at 3.82 Å, all at 3.86 Å and none at 6.13 Å, −8.3; half at 3.82 Å, all at 3.86 Å and all at 6.13 Å, −1.6; parallel, 0. With each relaxed and with the full k-points, this state lies 14.8 meV per Ce below parallel spins. The list leaves out further states, from +0.8 up.", "Band gap (BEEF-vdW): none, so it is a metal. The density of states at the Fermi level, averaged over about 0.1 eV, is 1.23 per eV per atom."]}, "run_times": {"this_calculation": ["VASP, BEEF-vdW single point, 13 runs: from 50 s (4 atoms, 105 k-points, spin-polarised, light settings) to 63 min (8 atoms, 1,152 k-points, spin-polarised) on 16 vCPUs, summing to 3.8 h.", "VASP, BEEF-vdW single point, 3 runs (16 atoms, 120 k-points, spin-polarised, light settings): 5.4 to 8.2 min each on 32 vCPUs, summing to 20 min.", "The learned potential PET-OMat, finite-difference Hessian to precondition DFT's relaxation, 5 runs: from 9 s (4 atoms) to 11 s (8 atoms) on 4 vCPUs (AMD EPYC), summing to 48 s.", "VASP, BEEF-vdW relaxation, 5 runs (spin-polarised): from 28 min (8 atoms, 192 k-points, 4 steps) to 4.7 h (4 atoms, 2,304 k-points, 9 steps) on 16 vCPUs (AMD EPYC), summing to 7.4 h.", "VASP, BEEF-vdW single point with band energies, 2 runs (8 atoms, 1,152 k-points, bands at 188 k-points, spin-polarised): 15 min to 4.1 h each on 16 vCPUs (AMD EPYC).", "Together these used 259 vCPU-hours."]}}